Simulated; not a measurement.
{"compound": "Ta4F20", "formula": "F20Ta4", "g_per_mol": 1103.8, "ligands_with_charges_guessed_from_their_bond_lengths": {"F": "[F-], bound 16 by 1 F, 4 by 1 F to 2 metal atoms"}, "crystal": "The start is a measured structure (Brewer et al., 2006, Zeitschrift fuer Anorganische und Allgemeine Chemie 632 325; COD 1528377). As it's used here, it's in C2/m and is made of molecules, with 1 F20Ta4 in a primitive cell.", "method": "Plane-wave PAW DFT in VASP 6.6.1, at 520 eV, without spin–orbit coupling. rev-vdW-DF2 relaxed the crystal, with its cell and in its starting symmetry unless a mode at Γ proved clearly unstable, and the free molecule. r²SCAN-D4, r²SCAN+rVV10 and, in all but the dearest crystals, PBE0-D4 are single points on those structures. The compound is taken to stay this crystal and to evaporate whole: melting, other crystal forms, the loss of a ligand and decomposition weren't calculated, so a value doesn't show that it can be sublimed. Each molecule is in a cube that keeps it over 9 Å from its images, with a dipole correction. The crystal's k-mesh is 3×2×2 for its energies, in a primitive cell of 5.0×8.7×8.7 Å. PBE0's exact exchange is cut off at 7 Å in both phases. No other size of molecule was tried in the vapour. Every method shares rev-vdW-DF2's harmonic vibrations. The crystal has no thermal expansion or disorder, which overstates the entropy of sublimation and the pressure. The gas is ideal, with one conformer and any mirror image. Above its melting point the real pressure is the liquid's, which is lower. The vibrations come from finite differences, of 0.007 Å in the gas and 0.015 Å in the crystal, in a cell of 120 atoms at one k-point, with Phonopy and no dipole–dipole correction. Imaginary modes count as real, and none as under 8 cm⁻¹.", "known_errors": ["In a check against measurements, rev-vdW-DF2 met our marks for enthalpies and temperatures, but missed our mark for changes between like compounds. They're mostly halides, carbonyls, cyclopentadienyls and β-diketonates, with no amide or alkoxide. Some vibrations, single points and gases' shapes were redone after its first scores.", "On 69 measured crystals the enthalpy's mean error was 13% in rev-vdW-DF2, 13% in r²SCAN-D4, 19% in r²SCAN+rVV10 and 11% in PBE0-D4, with biases of +8%, +3%, +17% and +3%. Part of that is the measurements', as two of one compound differ by 13% on average, in the 39 that have several. In rev-vdW-DF2 the change between 92 like pairs was off by 14 kJ/mol (81% of its mean size), with the right sign in 40 of the 53 changes of 10 kJ/mol or more.", "On 29, the kelvins at which a measured pressure is reached were off by 8%, 12%, 8% and 12%, in that order of methods, and the pressures by a mean 1.0, 1.6, 1.0 and 1.7 powers of ten. For the 16 metal-organics, hypothetical packings included, log10 of the calculated pressure over the measured one averaged +1.2, +1.9, +0.1 and +2.4, and 9 M(acac)3's entropies of sublimation were 12 to 20% too high, which r²SCAN+rVV10's high enthalpies offset.", "Hypothetical packings were off by 24% in 25 enthalpies and 15% in 6 temperatures, in rev-vdW-DF2. The worst temperature, ZrBr4's, was off by -44%.", "A second DFT program, our DFT code, repeated 44 early crystals' static energies on the same structures. It differed by a mean 1.5% in r²SCAN+rVV10, but was always lower in rev-vdW-DF2: by 4 to 7% for compounds with carbon, and by up to 18% for halides.", "In small crystals, 680 eV (six tested) or finer grids (five) moved the static energies by 0.6% at most. Another 3 Å on the least vacuum and the mesh's least repeat (eleven) moved them by up to 0.3%, or 2% in SbI3. A larger cell for the vibrations moved six crystals' entropies by up to 1.6%, and their lowest optical modes by up to 7%, but in 39 whose first cell had forces of over 0.04 eV/Å it moved the entropy by up to 6%, and in 17 of those a low mode by 10 to 58%. ", "For a random 30 early molecules of over 35 atoms, a longer search of the gas's shapes, from another seed, gained at most 0.6 kJ/mol (0.3% of the static energy). "], "spin": {"net_unpaired_electrons": "0", "about": "No other spin of the crystal's own molecule was calculated. The monomer's spin was chosen separately."}, "sublimation": [{"change": "Ta4F20, crystal → Ta4F20, gas", "static_energy_kJ_per_mol": {"rev-vdW-DF2": 121.4, "r²SCAN-D4": 129.8, "r²SCAN+rVV10": 177.5, "PBE0-D4": 97.3, "range": "80.2 kJ/mol, 61% of their mean size"}, "enthalpy_at_298_K_kJ_per_mol": {"rev-vdW-DF2": 116.5, "r²SCAN-D4": 124.9, "r²SCAN+rVV10": 172.7, "PBE0-D4": 92.5, "range": "80.2 kJ/mol, 63% of their mean size"}, "entropy_at_298_K_and_1_bar_J_per_mol_K": 302, "zero_point_change_kJ_per_mol": -4.7}, {"change": "1/4 Ta4F20, crystal → TaF5 (the monomer), gas", "static_energy_kJ_per_mol": {"rev-vdW-DF2": 94.8, "r²SCAN-D4": 105.6, "r²SCAN+rVV10": 122.5, "PBE0-D4": 89.5, "range": "33.0 kJ/mol, 32% of their mean size"}, "enthalpy_at_298_K_kJ_per_mol": {"rev-vdW-DF2": 90.1, "r²SCAN-D4": 100.9, "r²SCAN+rVV10": 117.8, "PBE0-D4": 84.8, "range": "33.0 kJ/mol, 34% of their mean size"}, "entropy_at_298_K_and_1_bar_J_per_mol_K": 186, "zero_point_change_kJ_per_mol": -3.0}], "vapour_pressure_over_the_crystal": {"°C": [0, 25, 50, 100], "log10_Pa": {"rev-vdW-DF2": [-1.5, 0.4, 1.9, 4.4], "r²SCAN-D4": [-3.1, -1.1, 0.6, 3.3], "r²SCAN+rVV10": [-7.8, -5.9, -4.3, -1.8], "PBE0-D4": [3.1, 4.6, 5.8, 7.8], "range": [10.9, 10.5, 10.1, 9.6]}, "K_at_which_it_is_133_Pa_(1_Torr)": {"rev-vdW-DF2": 327, "r²SCAN-D4": 350, "r²SCAN+rVV10": 479, "PBE0-D4": 259, "range": "220 K, 62% of their mean size"}, "share_of_the_molecules_there": {"Ta4F20": {"rev-vdW-DF2": 0.98, "r²SCAN-D4": 1.0, "r²SCAN+rVV10": 0.53, "PBE0-D4": 1.0}, "TaF5 (the monomer)": {"rev-vdW-DF2": 0.015, "r²SCAN-D4": 0.0035, "r²SCAN+rVV10": 0.47, "PBE0-D4": 3.2e-05}}}, "parts_of_the_first_static_energy_kJ_per_mol": {"parting_the_rigid_molecules_in_rev-vdW-DF2": 127.2, "their_relaxing_in_the_gas_in_rev-vdW-DF2": -5.8, "the_D4_term_of_r²SCAN-D4": 52.2, "the_D4_term_of_PBE0-D4": 104.1}, "in_rev-vdW-DF2": {"mean_bonds_Å": {"measured": {"Ta–F": 1.915}, "relaxed_crystal": {"Ta–F": 1.942}, "gas": {"Ta–F": 1.941}}, "crystal": {"density_g_per_cm3": 5.277, "short_contacts_between_molecules_Å": {"F···F": 2.67, "Ta···F": 3.42}, "lowest_optical_modes_at_Γ_cm-1": "37 49 50 57 63 67 69 85 91 92 96 100", "space_group": "C2/m", "hall_symbol": "-C 2y", "cell_Å_and_degrees": [9.604, 14.474, 5.04, 90.0, 97.475, 90.0], "fractional_sites": "Ta 0.2596 0.0000 0.2429; Ta 0.5000 0.7028 0.5000; F 0.3436 0.0000 0.6040; F 0.3683 0.0966 0.1432; F 0.1293 0.0000 0.9303; F 0.6204 0.7878 0.3744; F 0.6102 0.6856 0.8341; F 0.1216 0.0952 0.3794"}, "gas": {"Ta4F20": {"search": "The learned potential OrbMol-v2 relaxed 8 shaken starts, with any groups turned, and no other isomer tried. DFT relaxed the shape that it has in the crystal's start, and the potential's lowest. The second ended lower, by 0.4 kJ/mol.", "ligand_atoms_at_bonding_distance": "Ta has 6 F (×4)", "dipole_D": 0.0, "symmetry_within_0.3_Å": {"symmetry_number": 2}, "lowest_modes_cm-1": "9i 12 13 31 35 41 45 56 68 79 83 100", "structure_Å": "Ta -2.011 -0.867 1.787; Ta -0.891 -2.023 -1.984; Ta 0.891 2.023 1.984; Ta 2.011 0.867 -1.787; F -0.363 -1.757 1.954; F -3.076 -2.386 1.734; F -2.243 -0.494 3.590; F -3.295 0.339 1.134; F -2.456 -3.010 -2.106; F -0.059 -2.702 -3.496; F -0.028 -3.150 -0.749; F -1.564 -0.466 -2.796; F 2.456 3.010 2.106; F 0.059 2.702 3.496; F 0.028 3.150 0.749; F 1.564 0.466 2.796; F 0.363 1.757 -1.954; F 2.243 0.494 -3.590; F 3.076 2.386 -1.734; F 3.295 -0.339 -1.134; F -1.612 -1.114 -0.249; F -0.767 0.804 1.633; F 0.767 -0.804 -1.633; F 1.612 1.114 0.249"}, "TaF5 (the monomer)": {"search": "The learned potential OrbMol-v2 relaxed 32 shaken starts, with its groups turned and its ligands swung about the metal. DFT relaxed the shape that it has in the crystal's start, and the potential's lowest. They ended within 0.3 kJ/mol.", "net_unpaired_electrons": 0, "ligand_atoms_at_bonding_distance": "Ta has 5 F", "dipole_D": 0.0, "symmetry_within_0.3_Å": {"symmetry_number": 6}, "lowest_modes_cm-1": "102 102 198 198 231 272 272 628 644 688 688 712", "structure_Å": "Ta 0.000 0.000 0.000; F 0.957 0.625 1.470; F -1.327 1.058 -0.765; F 1.283 0.769 -1.162; F 0.370 -1.683 -0.705; F -1.283 -0.769 1.162"}}}, "doubts": ["Some of these results are doubtful; see the notes after them."], "notes_on_the_results": {"doubts": ["Free Ta4F20 has 3 modes under 15 cm⁻¹ in size. Unless it's only a group's turning, such a mode swings too far in the harmonic model, and each may overstate the pressure two to four times."]}, "run_times": ["r²SCAN single point on a molecule, to choose its spin, in VASP, 2 runs (6 to 24 atoms): 53 to 77 s each on 16 vCPUs (AMD EPYC).", "rev-vdW-DF2 relaxation of a crystal and its cell in VASP (24 atoms): 499 s on 16 vCPUs (AMD EPYC).", "rev-vdW-DF2 force constants of a crystal by finite differences in VASP (120 atoms): 4,638 s on 16 vCPUs (Intel Xeon).", "phonons and free energies from the force constants, in Phonopy (24 atoms): 3 s on 4 vCPUs (Intel Xeon).", "single points on a crystal, up to r²SCAN+rVV10, in VASP (24 atoms): 177 s on 16 vCPUs (AMD EPYC).", "single points on a crystal, up to PBE0, in VASP (24 atoms): 2,830 s on 16 vCPUs (AMD EPYC).", "rev-vdW-DF2 single point on a molecule in its crystal's shape, in VASP (24 atoms): 208 s on 16 vCPUs (AMD EPYC).", "a search of a molecule's shapes, with the learned potential OrbMol-v2, 2 runs (6 to 24 atoms): 19 to 48 s each on 8 vCPUs (AMD EPYC).", "rev-vdW-DF2 relaxation of a molecule in VASP, 4 runs (6 to 24 atoms): 245 to 3,808 s each on 16 vCPUs (AMD EPYC, Intel Xeon).", "rev-vdW-DF2 force constants of a molecule by finite differences in VASP, 2 runs (6 to 24 atoms): 397 to 3,110 s each on 16 vCPUs (AMD EPYC).", "single points on a molecule, up to r²SCAN+rVV10, in VASP, 2 runs (6 to 24 atoms): 174 to 683 s each on 16 vCPUs (AMD EPYC).", "single points on a molecule, up to PBE0, in VASP, 2 runs (6 to 24 atoms): 70 to 360 s each on 16 vCPUs (AMD EPYC)."]}